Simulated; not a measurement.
{"material": "amorphous Si₂₅Te₅₀S₂₅", "nominal_atomic_percent": {"S": 25.0, "Si": 25.0, "Te": 50.0}, "how_its_cells_were_made": "A learned potential (a NEP) cooled 6 melts of about 100 atoms (starting temperature 1200 K) at 0.7 K/ps, under 0.3 GPa, and another, PET-MAD, annealed them. VASP, in r²SCAN+rVV10 without spin, then relaxed each glass's atoms and volume at 0 K. The melts were cooled under a load, which was chosen to bring six trial glasses near their measured densities. So fast a quench leaves more disorder than a real glass has, and the composition may really crystallise or unmix.", "cell": "Number 3 of 6. One cell's values scatter about the glass's.", "atoms_in_the_cell": {"S": 25, "Si": 25, "Te": 50}, "structure": {"method": "A learned potential's quench, last relaxed in r²SCAN+rVV10 by our DFT code.", "cubic_cell_side_angstrom": 14.91, "positions_angstrom": {"S": [[5.64, 9.72, 0.01], [10.6, 10.6, 11.19], [7.2, 6.32, 13.26], [4.48, 13.55, 1.47], [5.22, 3.97, 7.33], [10.31, 4.97, 3.86], [5.82, 7.05, 5.81], [7.2, 3.23, 4.53], [6.6, 14.61, 4.02], [8.49, 4.16, 1.31], [8.89, 3.37, 12.2], [11.24, 6.28, 0.57], [9.33, 13.61, 13.51], [9.68, 1.48, 3.42], [9.86, 9.3, 14.0], [3.47, 6.39, 8.52], [5.67, 3.53, 13.98], [8.89, 3.55, 8.52], [8.32, 0.47, 6.65], [4.36, 1.82, 2.14], [0.67, 4.27, 13.62], [6.19, 4.06, 10.59], [4.07, 9.41, 7.4], [7.28, 0.57, 0.58], [1.63, 3.55, 7.22]], "Si": [[7.96, 1.23, 4.67], [5.79, 0.22, 2.09], [7.96, 2.86, 10.31], [3.3, 7.28, 1.06], [4.62, 10.82, 13.36], [5.43, 6.1, 7.68], [3.97, 11.42, 8.16], [8.93, 3.46, 3.29], [5.98, 9.1, 6.46], [3.31, 4.28, 8.3], [9.7, 5.81, 1.97], [13.35, 7.72, 10.66], [3.76, 9.58, 1.12], [1.1, 5.09, 5.81], [7.03, 4.32, 12.57], [0.59, 2.21, 14.21], [10.82, 13.62, 0.15], [11.57, 10.16, 13.05], [9.74, 1.7, 7.78], [10.62, 8.34, 0.84], [3.17, 0.32, 1.15], [7.49, 13.51, 14.63], [5.47, 5.64, 14.38], [14.67, 4.3, 11.67], [12.11, 11.31, 9.83]], "Te": [[6.55, 10.63, 4.62], [11.42, 6.22, 10.12], [0.54, 2.26, 10.42], [12.72, 7.85, 4.0], [0.89, 14.72, 2.14], [6.14, 12.48, 8.75], [4.48, 14.66, 9.46], [12.89, 5.29, 7.06], [10.67, 8.26, 5.82], [3.78, 10.42, 3.54], [2.32, 10.95, 14.45], [0.97, 11.06, 2.69], [2.61, 0.76, 13.61], [3.2, 3.02, 10.53], [13.98, 4.21, 4.67], [10.79, 10.98, 5.64], [12.69, 12.1, 14.26], [0.61, 6.41, 10.61], [14.87, 0.33, 5.26], [7.9, 9.23, 8.09], [11.84, 0.97, 0.63], [10.46, 0.39, 9.85], [2.92, 5.16, 4.12], [11.71, 2.4, 6.47], [5.85, 12.97, 12.77], [13.62, 0.42, 7.74], [2.76, 12.78, 6.32], [4.49, 9.51, 11.23], [7.15, 6.88, 9.38], [12.43, 9.69, 1.94], [7.68, 0.38, 10.3], [3.86, 0.35, 6.88], [12.16, 4.07, 11.81], [2.44, 11.17, 10.16], [14.39, 10.92, 4.99], [10.6, 12.4, 8.04], [13.13, 13.32, 4.41], [5.4, 6.14, 1.91], [13.64, 13.0, 10.86], [8.56, 8.02, 2.21], [0.56, 2.57, 1.77], [3.36, 6.64, 13.54], [9.89, 13.01, 2.42], [1.26, 6.43, 2.32], [13.58, 8.66, 12.98], [0.29, 12.93, 8.52], [7.72, 11.66, 1.4], [0.21, 7.21, 6.77], [13.46, 9.43, 8.8], [13.36, 1.18, 13.22]]}}, "density": {"method": "The volume that VASP's r²SCAN+rVV10 gave after the learned potential's quench.", "known_error": "It was about 4% under the measured density in 32 chalcogenide glasses and films.", "g_per_cm3": 3.95}, "thermal_conductivity": {"method": "Calculated by the harmonic theory of Allen and Feldman, in r²SCAN+rVV10 without spin, by our plane-wave PAW DFT code. That relaxed the cell's atoms again at its volume, to 0.003 eV/Å, and found its force constants by perturbation theory, at 300 eV and Γ. They were interpolated to 4×4×4 wavevectors. The long-ranged forces of the Born charges are left out in this cell, where the filled and empty levels at that k-point, which may be a defect's, lie within 0.5 eV, and the levels there are smeared by 0.05 eV. A mode's diffusivity sums its couplings to the others by the heat flux, and we gave that sum's delta function a Gaussian's standard deviation of 0.45 meV, which is four spacings of the lower half of the modes. The modes have Bose–Einstein statistics, and the structure is frozen at every temperature. Anharmonicity, the long free paths of sound waves, any electrons' heat and a film's interfaces are left out.", "known_error": "It usually reads low, and it failed its check on changes. For about 35 chalcogenide glasses and films at room temperature, it gave a median of about 0.75 of the measured value, and 0.6 to 1.15 for eight in ten. Most bulk selenides read about 0.7, as did Ge₂Sb₂Te₅, the best-measured film, while one laboratory's films and two Te-rich glasses mostly read high. It followed the changes among bulk Ge–Ga–Se glasses, but among like tellurides it did worse than assuming none. Other temperatures are unchecked, and many such glasses soften or crystallise below 600 K.", "at_300_k_w_per_m_k": 0.126, "along_x_y_and_z_at_300_k_w_per_m_k": [0.114, 0.122, 0.142], "by_temperature_w_per_m_k": {"100 K": 0.115, "150 K": 0.121, "200 K": 0.123, "250 K": 0.125, "300 K": 0.126, "400 K": 0.127, "500 K": 0.128, "600 K": 0.128}}, "run_times": ["r²SCAN+rVV10 relaxation, perturbation theory and Allen–Feldman sums in our DFT code (100 atoms): 997 s on 16 vCPUs (AMD EPYC)."]}